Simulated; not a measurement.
{"formula": "Li2O", "space_group": "Fm-3m", "property": "relaxed structure and formation energy", "method": {"name": "r²SCAN", "program": "dft", "known_error": "On oxides and halides in our tests, it missed measured formation enthalpies by 0.07 eV per atom and volumes by 1% on average."}, "notes": ["A learned potential took the relaxation's first steps, and DFT finished it. No distortion of lower symmetry was looked for, except any that an order of spins or orbitals brings, so the crystal may be unstable against one.", "The hull is built from a list of measured and predicted phases of these elements, in the same method. Most of those were relaxed by a learned potential and then loosely by DFT, which in a few left the potential's cell as it was.", "The formation energy is relative to bcc Li and O₂ molecules.", "The relaxed crystal is itself among the listed phases, one from the Materials Project.", "The gap in r²SCAN is typically 20 to 30% too narrow, by our tests."], "structure": {"cell": {"a": 4.573}, "sites": [["Li", "8c", 0.25, 0.25, 0.25], ["O", "4a", 0, 0, 0]], "relaxed_in": "r²SCAN", "before_relaxation": {"source": "a measured one from the Crystallography Open Database", "space_group": "Fm-3m", "cell": {"a": 4.614}, "sites": [["Li", "8c", 0.25, 0.25, 0.25], ["O", "4a", 0, 0, 0]]}}, "values": {"formation_energy_eV_per_atom": -1.982, "energy_above_hull_meV_per_atom": 0, "cohesive_energy_eV_per_atom": 3.98, "band_gap_eV": 5.77, "gap_is_direct": false, "least_direct_gap_eV": 6.2, "density_g_per_cm3": 2.08, "volume_Å3_per_atom": 7.97, "magnetic_order": "none", "dimensions_of_bonding": 3, "is_polar": false, "nearest_neighbours_Å": {"Li–O": 1.98}, "neighbours": {"Li": "4 O at 1.98 Å [LiO₄ tetrahedron]", "O": "8 Li at 1.98 Å [OLi₈ cube]"}, "shortest_distances_of_other_pairs_Å": {"Li–Li": 2.29}, "lowest_mixture_of_other_formulas": [{"formula": "Li9O2", "space_group": "P2_1/m", "share_of_atoms": 0.524, "formation_energy_eV_per_atom": -0.995, "structure_is_by_analogy": true}, {"formula": "Li2O2", "space_group": "P6_3/mmc", "share_of_atoms": 0.476, "formation_energy_eV_per_atom": -1.528, "structure_is_from": "the Materials Project"}], "energy_above_that_mixture_meV_per_atom": -734}, "measured": ["Measured at an unlisted temperature: a = 4.614 Å (David et al., Journal of the American Chemical Society, 2007; COD 4121514). The relaxed volume is 2.6% smaller.", "The measured enthalpy of formation is −2.066 eV per atom, at room temperature, taken here to be of the form with space group Fm-3m (quoted by Friedrich et al., arXiv:1811.08952, 2018).", "The measured band gap is 8 eV, at an unstated temperature, taken here to be of the form with space group Fm-3m (quoted by Das et al., arXiv:1807.05623, 2018).", "The measured optical gap is about 6.6 eV, at an unstated temperature, by optical absorption, taken here to be of the form with space group Fm-3m (quoted by Syrotyuk and Shved, arXiv:1510.06546, 2015).", "The measured bulk modulus is 82 GPa, at 300 K, from the elastic constants (quoted by Gupta et al., arXiv:1112.6100, 2011).", "The measured melting point is 1705 K (quoted by Gupta et al., arXiv:1112.6100, 2011).", "The measured heat capacity is 18.03 J/(K·mol of atoms), at 298 K (quoted by the CRC Handbook of Chemistry and Physics, 2000).", "The measured standard entropy is 12.53 J/(K·mol of atoms), at 298 K (quoted by the CRC Handbook of Chemistry and Physics, 2000).", "The measured mean linear thermal expansion is 33.6 × 10⁻⁶/K, a mean coefficient, from 300 to 1,280 K (quoted by Kobayashi et al., arXiv:2412.11518, 2024).", "The measured highest Raman-active phonon that isn't an LO mode is about 520 cm⁻¹, by Raman spectroscopy (Raji-Adefila et al., arXiv:2306.08735, 2023).", "The measured static permittivity is 8.06, by infrared reflectivity, on a single crystal (quoted by Shannon et al., American Mineralogist, 1992).", "The measured electronic permittivity is 2.68, on a single crystal (quoted by Sony and Shukla, arXiv:0801.3308, 2008).", "The measured refractive index is 1.644, for light of 589 nm (quoted by Wikipedia).", "The measured elastic constants are C₁₁ = 202 GPa, C₁₂ = 21.5 GPa and C₄₄ = 59 GPa, at 300 K (quoted by Gupta et al., arXiv:1112.6100, 2011).", "A measured enthalpy of formation is usually for about 298 K, and from the elements in their standard states. It includes zero-point motion and the heat that the compound and its elements take up from 0 K, which a calculated formation energy leaves out.", "A measured gap includes the effects of vibrations and of spin–orbit coupling, which usually narrow it, and an optical one is lower again by the exciton's binding. Where the gap is indirect, a value that isn't said to be direct or indirect may be the lowest direct gap.", "Measured: band gap 8.0 eV (single crystal).", "Measured: band gap 8.0 eV.", "Measured: cohesive energy 279.7 kcal/mol (experimental atomization energy per formula unit).", "Measured: cohesive energy 275.99 kcal/mol (single crystal, 0 K).", "Measured: cohesive energy 4.16 eV per atom.", "Measured: density 2 g/cm³ (293 K).", "Measured: density 2010 kg/m³, or 2.01 g/cm³ (298 K, theoretical density).", "Measured: density 2.01 g/cm³ (fluorite, X-ray).", "Measured: formation enthalpy -142.4 kcal/mol (fluorite type, 298 K).", "Measured: formation enthalpy -594 kJ/mol (298 K).", "Measured: formation enthalpy -598 kJ/mol, or -2.066 eV/atom (298 K, Kubaschewski thermochemical tables).", "Measured: optical gap 6.6 eV (optical absorption).", "Measured: volume 8.23 Å³/atom (diffraction).", "Measured: volume 8.19 Å³/atom (diffraction).", "Measured: volume 8.26 Å³/atom (diffraction)."], "notes_on_the_results": {"notes": ["Another structure of this formula, one from the Materials Project in space group Pnma, lies 89 meV per atom above the crystal.", "No moments survive from a start with parallel spins.", "The band gap is indirect, from Γ to X. The least direct gap lies at Γ."]}, "run_times": {"relaxation_and_ground_state": ["r²SCAN single point, 2 runs (3 atoms): 1 s (12×12×12 k-mesh) and 2 s (7×7×7 k-mesh, spin-polarised) on 4 vCPUs (Intel Xeon).", "r²SCAN relaxation (3 atoms, 7×7×7 k-mesh, 5 steps): 2 s on 4 vCPUs (Intel Xeon).", "r²SCAN single point with band energies, 3 runs (3 atoms, 7×7×7 k-mesh): from 1 s (bands at 96 k-points) to 1 s (bands at 6 k-points) on 4 vCPUs (Intel Xeon), summing to 3 s.", "Together these used 32 vCPU-seconds."]}}